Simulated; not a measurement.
{"formula": "Ca4PBr5", "space_group": "C2/m", "property": "refractive index and optical absorption", "method": {"name": "r²SCAN+rVV10 by independent particles, moved to HSE06's gap, without excitons, local fields, phonons or spin–orbit coupling", "program": "dft", "known_error": "In our tests on 54 crystals with direct gaps over 1.2 eV, it missed the refractive index measured below the gap by 3% on average, while Abbe numbers were about a quarter too high, and absorption near the edge was often only half the measured."}, "notes": ["The onsets share the error of HSE06's gap. In our tests on 150 semiconductors to which it gave 1 to 4 eV, HSE06 missed the measured gap by 0.3 eV on average, and was up to about 1 eV too narrow in ionic ones.", "Coordinates of k are in the reciprocal axes of the conventional cell.", "The remaining notes are on the crystal's structure and ground state.", "The gap of a halide in r²SCAN+rVV10 is typically 25 to 35% too narrow, by our tests."], "structure": {"cell": {"a": 18.087, "b": 4.183, "c": 8.185, "beta": 105.25}, "sites": [["Ca", "4i", 0.1613, 0, 0.1012], ["Ca", "4i", 0.4975, 0, 0.7637], ["P", "2a", 0, 0, 0], ["Br", "2c", 0, 0, 0.5], ["Br", "4i", 0.3309, 0, 0.1521], ["Br", "4i", 0.3304, 0, 0.655]], "relaxed_in": "r²SCAN+rVV10", "starting_structure": "a calculated one from the Alexandria database"}, "values": {"refractive_index_at_long_wavelengths": 1.96, "electronic_permittivity": 3.86, "refractive_index_at_589_nm": 2.05, "refractive_index_at_589_nm_by_polarisation": {"nearly perpendicular to the ab plane": 2.02, "at 3° from a": 2.05, "along b": 2.08}, "birefringence_at_long_wavelengths": 0.032, "birefringence_at_589_nm": 0.055, "abbe_number": 13, "onset_of_direct_absorption_at_1_per_μm_eV": 2.91, "onset_above_band_gap_eV": 0.03, "onset_of_direct_absorption_at_10_per_μm_eV": 3.76, "direct_absorption_at_589_nm_per_μm": 0, "efficiency_of_an_ideal_solar_cell_0.5_μm_thick_by_direct_absorption_percent": 5.3}, "ground_state": {"method": "r²SCAN+rVV10", "program": "dft", "energy_above_hull_meV_per_atom": 3, "magnetic_order": "none"}, "notes_on_the_results": {"notes": ["Every transition is moved up by 0.55 eV, which makes the least direct gap 2.91 eV, as in HSE06. The band gap in HSE06 is 2.88 eV, and without phonons nothing is absorbed between the two.", "The transition across r²SCAN+rVV10's least direct gap, at the zone-boundary point k = (1, 0, 0), is weak: its Kane energy 2|p|²/m is 0.95 eV, as a mean over polarisations. The first transition at that point whose mean Kane energy is 1 eV or more lies 2.08 eV higher.", "Some polarisation reaches 1 per μm at 2.91 eV, and at 3.51 eV all of them do, a spread of 0.60 eV. The first polarisation lies along b and the last perpendicular to the bc plane, 90° apart.", "Up to 10 eV, the mean ε₂, smoothed by 0.1 eV, has peaks of 2.9 at 4.4 eV, 3.9 at 6.8 eV and 5.3 at 8.1 eV.", "Sunlight (AM1.5G) offers 2.6 mA/cm² above the band gap of 2.88 eV, of which a film 500 nm thick on a mirror, with no reflection at its front, absorbs 2.3. With only the radiative loss of a perfect absorber with that gap, a film's efficiency would be 5.3%."]}, "run_times": {"this_property": ["HSE06 single point with band energies (10 atoms, 36 k-points, bands at 4 k-points): 16 s on 16 vCPUs (Intel Xeon).", "r²SCAN+rVV10 single point with independent-particle optics (10 atoms, 60 k-points, 30-point k-mesh for the optics, 113 bands, k·p interpolation between the k-points): 71 s on 4 vCPUs (Intel Xeon).", "r²SCAN+rVV10 single point with independent-particle optics (10 atoms, 60 k-points, 1 k-point for the optics, 40 empty bands): 51 s on 4 vCPUs (Intel Xeon).", "Together these used 12 vCPU-minutes."]}}